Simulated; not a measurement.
{"formula": "CaO2", "space_group": "C2/c", "property": "Bader charges", "method": {"name": "r²SCAN, with Bader's analysis of the density", "program": "our DFT code", "known_error": "In our tests on over 100 crystals, our DFT code's and VASP's mean charges of an element differed by 0.01 e in the median, and by about 0.3 e at most, in perchlorates, where our DFT code's match a calculation with all the electrons."}, "notes": ["A Bader charge is not an oxidation state: in a salt it's usually smaller, and in an alloy it also counts how the atoms share the space.", "Our own script averages the atoms' charges, and gives any maximum of the density on a bond between two like atoms of a non-metal or metalloid to those atoms.", "The remaining notes are on the crystal's structure and ground state.", "The gap in r²SCAN is typically 20 to 30% too narrow, by our tests."], "structure": {"cell": {"a": 7.085, "b": 3.557, "c": 6.691, "beta": 118.87}, "sites": [["Ca", "4e", 0, 0.1578, 0.25], ["O", "8f", 0.1662, 0.3433, 0.0197]], "relaxed_in": "r²SCAN", "starting_structure": "a calculated one from the Open Quantum Materials Database"}, "values": {"mean_charges_e": {"Ca": 1.59, "O": -0.8}, "mean_basin_volumes_Å3": {"Ca": 11.4, "O": 12.7}}, "ground_state": {"method": "r²SCAN", "program": "our DFT code", "energy_above_hull_meV_per_atom": 0, "magnetic_order": "none"}, "run_times": {"this_property": ["Our DFT code, r²SCAN single point with Bader charges (6 atoms, 648 k-points): 9 s on 4 vCPUs (AMD EPYC)."]}}